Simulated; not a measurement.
{"formula": "C8H14ClGaN6S2", "space_group": "P-1", "property": "point defect", "of": {"defect": "N vacancy", "site": ["N", "2i", 0.1962, 0.9326, 0.913]}, "method": {"name": "r²SCAN+rVV10 supercell at one k-point, searched from several starting structures in PBEsol, corrected for its size, and set against HSE06's band edges", "program": "VASP 6.6.1, with our DFT code for the band edges and the permittivity, and pydefect 0.10.1 for the correction", "known_error": "Seven anion vacancies' levels were 0.6 eV from measured ones on average; formation energies were 0.5 eV off for Schottky and Frenkel pairs, nearly all in halides, and a like calculation of neutral oxygen vacancies was 0.8 eV off."}, "caution": "Some of these results are doubtful; see the notes after them.", "structure": {"cell": {"a": 7.432, "b": 8.3, "c": 12.78, "alpha": 71.93, "beta": 87.4, "gamma": 63.33}, "sites": [["Ga", "2i", 0.0586, 0.1718, 0.1995], ["C", "2i", 0.0292, 0.8267, 0.2345], ["C", "2i", 0.0585, 0.3017, 0.7665], ["C", "2i", 0.2068, 0.7694, 0.3089], ["C", "2i", 0.2396, 0.7585, 0.9803], ["C", "2i", 0.237, 0.1644, 0.5373], ["C", "2i", 0.3285, 0.5693, 0.3809], ["C", "2i", 0.4687, 0.0165, 0.3213], ["C", "2i", 0.4913, 0.7768, 0.0878], ["N", "2i", 0.0433, 1.0002, 0.8347], ["N", "2i", 0.1962, 0.9326, 0.913], ["N", "2i", 0.2557, 0.9044, 0.3017], ["N", "2i", 0.3672, 0.9997, 0.6288], ["N", "2i", 0.3829, 0.6809, 0.0655], ["N", "2i", 0.4246, 0.8716, 0.357], ["H", "2i", 0.0151, 0.561, 0.2983], ["H", "2i", 0.0483, 0.325, 0.8468], ["H", "2i", 0.123, 0.1344, 0.509], ["H", "2i", 0.1629, 0.2917, 0.5626], ["H", "2i", 0.2199, 0.2324, 0.7572], ["H", "2i", 0.2653, 0.5416, 0.4598], ["H", "2i", 0.3238, 0.1934, 0.4693], ["H", "2i", 0.3288, 0.8921, 0.6574], ["H", "2i", 0.3307, 0.4693, 0.3414], ["H", "2i", 0.3847, 0.9179, 0.0907], ["H", "2i", 0.4176, 0.3101, 0.8326], ["H", "2i", 0.4258, 0.5439, 0.1117], ["H", "2i", 0.41, 0.2062, 0.9762], ["H", "2i", 0.4825, 0.543, 0.399], ["S", "2i", 0.1228, 0.6208, 0.97], ["S", "2i", 0.3332, 0.229, 0.2114], ["Cl", "2i", 0.1532, 0.7201, 0.6782]], "relaxed_in": "r²SCAN+rVV10", "starting_structure": "a measured one from the Crystallography Open Database"}, "values": {"host_band_gap_eV": 2.27, "stable_charges": [1, 0], "transition_levels": [{"charges": "+1/0", "above_valence_band_eV": 0.64, "below_conduction_band_eV": 1.63}], "formation_energy_with_fermi_level_at_valence_band_top_eV": {"+1": -0.18, "0": 0.46, "-1": 3.29}, "formation_energy_with_fermi_level_in_mid_gap_eV": 0.46, "growth_for_these_energies": {"chemical_potentials_from_elements_at_0_K_eV": {"N": -0.14}, "in_equilibrium_with": ["the phases into which the crystal would decompose, in its place", "elemental C", "solid C₃H₆N₆", "solid NH₃ from the Materials Project"]}, "opposite_growth": {"chemical_potentials_from_elements_at_0_K_eV": {"N": -0.09}, "in_equilibrium_with": ["the phases into which the crystal would decompose, in its place", "elemental C", "solid C₃H₆N₆", "solid (NH₄)₂S from OQMD", "solid (NH₄)₂S₅ from the Materials Project"], "adds_to_formation_energy_eV": 0.04}, "unpaired_electrons": {"+1": 0, "0": 1}, "capture_of_a_carrier": {"charge_before": 1, "captures": "electron", "zero_phonon_line_eV": 1.64, "relaxation_energy_eV": 0.33, "mean_phonon_energy_meV": 135, "huang_rhys_factor": null, "classical_barrier_to_nonradiative_capture_eV": 1.28, "emission_peak_if_radiative_eV": 1.3, "emission_width_at_300_K_eV": 0.5}}, "ground_state": {"method": "r²SCAN+rVV10", "program": "our DFT code", "energy_above_hull_meV_per_atom": 221, "magnetic_order": "none"}, "notes_on_the_results": {"notes": ["Charges from +3 to −1 were calculated, in a supercell of 192 atoms whose images lie 13.2 Å apart. There, at one mean-value k-point, away from Γ, VASP relaxed 16 defect structures with PBEsol, and then, with r²SCAN+rVV10, the best at each charge that the defect held. A relaxation stops, often at its first step in the second functional, once it is predicted to gain under 4 meV more in the first or 8 meV in the second, and that gain is counted. One that runs out of steps may have up to 50 meV left. The size correction (after Kumagai and Oba) uses a static permittivity of 3.3 to 5.5 by axis. Of two sites it is on the one that is lowest at a charge of +1, by 0.61 eV in PBEsol. Its other charges were started only there, and on another site its levels may differ. Of the six sites that N has, only three were calculated.", "Aligned by the mean electrostatic potential, HSE06's valence-band top lies 0.36 eV below r²SCAN+rVV10's, and its conduction-band bottom 0.30 eV above r²SCAN+rVV10's, whose gap is 1.61 eV with the supercell's settings. Unless it is said below, a deep level stays put while those edges move, so its depth changes by that edge's shift.", "At a charge of +1, one H atom nearby moves 1.3 Å towards the site, and then has 1 C at 1.09 Å, while 4 other H atoms move 0.7 to 1.3 Å, and one C and one N have formed a bond of 1.37 Å. At a charge of 0, with one unpaired electron and 53% of the atoms' spin on one C and one N, one H atom nearby moves 1.4 Å towards the site, and then has 1 C at 1.09 Å, while 3 other H atoms move 0.9 to 1.3 Å, and one C and one N have formed a bond of 1.33 Å.", "By these energies the crystal can't form from Cl₂, H₂ and N₂ at 1000 K and 1 bar (−1.20 eV for Cl, −0.71 eV for H and −1.03 eV for N), so, of the growths that its competing phases allow, the one that needs the least of those gases is taken, whether or not it is the best. These energies put the crystal 221 meV per atom above its competing phases of other formulas, so it is taken as level with them, which narrows the chemical potentials' range or fixes them.", "At a charge of +1 the defect can capture an electron from the conduction-band bottom, which frees 1.64 eV. The atoms then move, by 2.1 amu^½ Å in mass-weighted distance, and give 0.33 eV to phonons, so the emission peaks at 1.30 eV. Of that relaxation, 0.08 eV is the correction for the cell's size, mostly for the ions' polarisation beyond it. The motion and its forces are only those within the cell. By the forces that set off that motion, the phonons' mean energy is 135 meV, and so the Huang–Rhys factor is 2.5. That makes the band 0.50 eV wide at half its height in the cold, and 0.50 eV at 300 K. The two states' parabolas cross 1.3 eV up, which is the classical barrier to capture without light. Any error in HSE06's gap passes into these energies. Stiff modes rule the phonons' mean energy, and far softer ones the atoms' motion, so that Huang–Rhys factor can't be trusted. The electron is taken from its band's edge, though by this method it first traps itself in this crystal, by perhaps 0.16 eV, which would lower the zero-phonon line by as much. In our tests in GaN, this method's emission peaks were 0.15 to 0.9 eV too low.", "It didn't settle on every site, so a lower one may have been missed.", "With the Fermi level less than 0.18 eV above the valence-band top its energy is below zero, so it would form until it had pushed the Fermi level back. No growth is in equilibrium with so unstable a crystal. Its own atoms' chemical potentials are on average 0.22 eV higher than those that are used, and one element's may be many times that, which would shift the formation energies, but not the levels.", "At a charge of −1, where it isn't stable, the last carriers may be the band's own, which only so small a cell holds near the defect. Only the nearest neighbours are listed, so longer bonds may be left out.", "The remaining notes are on the crystal's structure and ground state.", "Its volume ends 5% smaller than in the measured structure from which it began. The calculation leaves out thermal and zero-point expansion.", "In our tests on crystals of molecules, so narrow a gap in r²SCAN+rVV10 was typically 25 to 40% narrower than HSE06's, which may itself be too narrow."]}, "run_times": {"this_property": ["Our DFT code, r²SCAN single point, 2 runs (64 atoms): 10 s (18 k-points) and 33 s (75 k-points) on 16 vCPUs (Intel Xeon).", "Our DFT code, r²SCAN single point with band energies, 3 runs (64 atoms): from 30 s (18 k-points, bands at 38 k-points) to 63 s (18 k-points, bands at 95 k-points) on 16 vCPUs (Intel Xeon), summing to 2.2 min.", "Our DFT code, HSE06 single point with band energies (64 atoms, 18 k-points, bands at 2 k-points): 6.1 min on 32 vCPUs (Intel Xeon).", "Our DFT code, r²SCAN DFPT Γ-point phonons, permittivity and Born charges with their ground state (64 atoms, 24 k-points, further k-points of its own for the field's response): 3.7 min on 16 vCPUs (AMD EPYC).", "pydefect, finite-size charge corrections, 15 runs: 2 to 3 s each on 4 vCPUs (AMD EPYC), summing to 35 s.", "Its runs, timed or not, include those on the perfect crystal, and any on an element, but not those behind its hull of competing phases."]}}